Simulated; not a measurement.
{"formula": "ZrMn6Al6", "space_group": "Imm2", "property": "electric field gradients and quadrupole couplings", "method": {"name": "r²SCAN", "program": "dft", "known_error": "In our tests on 74 crystals, none a known magnet or with a U, 83 quadrupole couplings lay typically 10% from the measured ones, but small ones can be far off, and in four salts with nearly degenerate d orbitals Fe's Mössbauer splittings were mostly 1.6 to 3 times too large."}, "notes": ["The gradients are for atoms at rest. Vzz is the tensor's principal value of largest size. A coupling is the size of eQVzz/h, for the isotope's tabulated quadrupole moment Q (Stone, IAEA, INDC(NDS)-0833, 2021). A site's number counts its element's sites in the structure's order.", "The gradients are those of the magnetic state, whose order, uneven filling of the orbitals or slight distortion can give a site a gradient or an asymmetry that the structure's symmetry forbids. Where it makes a site's atoms differ, the largest is given. An NQR line leaves out the hyperfine field of that order, which would split it.", "The remaining notes are on the crystal's structure and ground state.", "r²SCAN can give a metal moments that are too large, or that the real one lacks, and can choose the wrong order.", "r²SCAN's large moments on Mn made several metals' volumes over 5% too large in our tests."], "caution": "Some of these results are doubtful; see the notes after them.", "structure": {"cell": {"a": 8.643, "b": 8.857, "c": 5.069}, "sites": [["Zr", "2a", 0, 0, 0], ["Mn", "4c", 0.2371, 0, 0.4984], ["Mn", "8e", 0.2487, 0.2541, 0.7658], ["Al", "4c", 0.3412, 0, 0.9822], ["Al", "4d", 0, 0.1834, 0.5147], ["Al", "4d", 0, 0.348, 0.0299]], "relaxed_in": "r²SCAN", "starting_structure": "a calculated one from the Materials Project"}, "values": {"sites": {"Zr": {"Vzz_1e21_V_per_m2": 2.57, "asymmetry": 0.27, "isotope": "91Zr", "quadrupole_coupling_size_MHz": 10.9, "highest_NQR_line_MHz": 3.23}, "Mn1": {"Vzz_1e21_V_per_m2": -6.02, "asymmetry": 0.87, "isotope": "55Mn", "quadrupole_coupling_size_MHz": 48.1, "highest_NQR_line_MHz": 13.0}, "Mn2": {"Vzz_1e21_V_per_m2": -6.37, "asymmetry": 0.75, "isotope": "55Mn", "quadrupole_coupling_size_MHz": 50.8, "highest_NQR_line_MHz": 14.0}, "Al1": {"Vzz_1e21_V_per_m2": 0.55, "asymmetry": 0.83, "Vzz_axis": "towards a neighbouring Al", "isotope": "27Al", "quadrupole_coupling_size_MHz": 1.95, "highest_NQR_line_MHz": 0.531}, "Al2": {"Vzz_1e21_V_per_m2": -3.03, "asymmetry": 0.77, "Vzz_axis": "along a", "isotope": "27Al", "quadrupole_coupling_size_MHz": 10.7, "highest_NQR_line_MHz": 2.95}, "Al3": {"Vzz_1e21_V_per_m2": -3.03, "asymmetry": 0.96, "Vzz_axis": "along a", "isotope": "27Al", "quadrupole_coupling_size_MHz": 10.8, "highest_NQR_line_MHz": 2.86}}}, "ground_state": {"method": "r²SCAN", "program": "dft", "energy_above_hull_meV_per_atom": 56, "magnetic_order": "antiferromagnetic"}, "notes_on_the_results": {"notes": ["By Löwdin's projections, Al1's p orbital along the axis of Vzz holds 0.79 electrons, and the two across it 0.84 each on average; Al2's p orbital along the axis of Vzz holds 1.00 electrons, and the two across it 0.79 each on average; Al3's p orbital along the axis of Vzz holds 0.99 electrons, and the two across it 0.74 each on average. These counts move charge from anions to cations, so they compare only between sites with like neighbours, and to about 0.03 electron. In our tests such counts followed large changes of a gradient, but not always those of about 10%.", "At Zr, Mn1 and Mn2, a coarser mesh of k-points may change the gradient by up to a quarter, or by 0.04 × 10²¹ V/m² where it is small.", "Where the asymmetry is near 1, Vzz's sign and axis say little.", "The remaining notes are on the crystal's structure and ground state.", "The crystal's relaxation began in space group Immm with 13 atoms in the primitive cell, and didn't keep that symmetry."]}, "run_times": {"this_property": ["r²SCAN single point with electric field gradients, 2 runs (26 atoms, spin-polarised): 93 s (128 k-points) and 2.3 min (250 k-points) on 16 vCPUs (AMD EPYC).", "r²SCAN single point (26 atoms, 224 k-points, spin-polarised): 3.5 min on 16 vCPUs (AMD EPYC).", "Together these used 2.0 vCPU-hours."]}}